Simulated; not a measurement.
{"formula": "In3GaP4", "space_group": "P-43m", "property": "point defect", "of": {"defect": "Eu on In's site"}, "method": {"name": "HSE06 supercell at one k-point, with the atoms held where r²SCAN left them after a search in PBEsol, and corrected for its size", "program": "VASP 6.6.1, with our DFT code for the band gap and the permittivities, and pydefect 0.10.1 for the correction", "known_error": "Levels of a 4f shell weren't checked against measurement, but in r²SCAN Eu's lay 1.1 and 2.9 eV nearer the valence band, in two crystals, than an empirical model of spectra puts them."}, "notes": ["Where Eu has a partly filled d or f shell, its levels are less sure, since its structures and spins are r²SCAN's, and a hybrid too can misplace such a shell. Spin–orbit coupling is left out, though it is strong in the f shell of Eu.", "Each charge's spin was set by Hund's rule. An electron that might trap itself beside it wasn't sought. Only the nearest neighbours are listed, so longer bonds may be left out.", "The remaining notes are on the crystal's structure and ground state.", "The gap in r²SCAN is typically 20 to 30% too narrow, by our tests."], "structure": {"cell": {"a": 5.792}, "sites": [["In", "3c", 0, 0.5, 0.5], ["Ga", "1a", 0, 0, 0], ["P", "4e", 0.2388, 0.2388, 0.2388]], "relaxed_in": "r²SCAN", "starting_structure": "a calculated one from the Alexandria database"}, "values": {"host_band_gap_eV": 1.57, "stable_charges": [0, -1], "transition_levels": [{"charges": "0/-1", "above_valence_band_eV": 0.68, "below_conduction_band_eV": 0.89}]}, "ground_state": {"method": "r²SCAN", "program": "our DFT code", "energy_above_hull_meV_per_atom": 19, "magnetic_order": "none"}, "notes_on_the_results": {"notes": ["Charges from +4 to −2 were calculated, in a supercell of 48 atoms whose images lie 10.0 Å apart. There, at one mean-value k-point, away from Γ, VASP relaxed 24 defect structures with PBEsol, and then, with r²SCAN, the best at each charge that the defect held. A relaxation stops, often at its first step in the second functional, once it is predicted to gain under 4 meV more in the first or 8 meV in the second, and that gain is counted. One that runs out of steps may have up to 50 meV left. The size correction (after Kumagai and Oba) uses a static permittivity of 12.5.", "VASP then ran HSE06 on three of the defect's structures and on the perfect cell, with the atoms held. Those are the states that were stable in r²SCAN or might become so, and the hybrid hasn't tested any other charge. The valence-band top is the perfect cell's highest level, moved by r²SCAN's step from its k-point to the true top, and the gap of 1.6 eV is HSE06's by our DFT code.", "As the Fermi level rises through the gap, the defect's charge goes from 0 to −1. (0/−1) lies 0.68 eV above the valence-band top and 0.89 eV below the conduction-band bottom. No positive state was found to be stable in the gap (though the crossing (+1/0) lies only 0.25 eV inside the valence band).", "Counting from the valence-band top, the study from r²SCAN's energies, in the same gap, has (0/−1) at 0.86 eV.", "At a charge of 0, with six unpaired electrons and 95% of the atoms' spin on one Eu, it has 4 P at 2.72 to 2.82 Å, where In had 4 P at 2.55 Å, and lies 0.4 Å off the site. At a charge of −1, with seven unpaired electrons and 99% of the atoms' spin on one Eu, it has 4 P at 2.77 Å, where In had 4 P at 2.55 Å."]}, "run_times": {"this_property": ["Our DFT code, r²SCAN single point (8 atoms, 54 k-points): 4 s on 4 vCPUs (Intel Xeon 6975P-C).", "Our DFT code, HSE06 single point with band energies (8 atoms, 5×5×5 k-mesh, bands at 2 k-points): 37 s on 16 vCPUs (AMD EPYC).", "Our DFT code, r²SCAN single point with band energies (8 atoms, 5×5×5 k-mesh, bands at 4 k-points): 7 s on 4 vCPUs (AMD EPYC).", "Our DFT code, r²SCAN DFPT Γ-point phonons, permittivity and Born charges with their ground state (8 atoms, 108 k-points, 500-point k-mesh for the density and further k-points of its own for the field's response): 28 s on 16 vCPUs (AMD EPYC).", "pydefect, finite-size charge corrections, 29 runs: 2 to 3 s each on 4 vCPUs (AMD EPYC), summing to 59 s.", "Its runs, timed or not, include those on the perfect crystal, and the semilocal search for the defect's structures."]}}